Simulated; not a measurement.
{"formula": "NaBiO3", "space_group": "R-3", "property": "dielectric response", "method": {"name": "r²SCAN perturbation theory, at 0 K", "program": "dft", "known_error": "In our tests of r²SCAN on salts of Pb or Bi, without spin–orbit coupling, the static permittivity was typically 17% from the measured one and up to 68% (12 crystals), and no electronic permittivity under 10 was compared with a measurement."}, "notes": ["The indices and the reflectance, at normal incidence, hold well below the gap and above the vibrations, and the polarisability is by Clausius and Mossotti's relation. A single permittivity is a mean over directions, and the single index and the reflectance follow from the mean electronic permittivity. The principal indices are listed lowest first, and the birefringence is their spread.", "Tensors have x along a and y in the plane of a and b, and a Born tensor is that of the atom at its site's listed position, with a row for each direction of the field.", "The listed frequencies are harmonic, at Γ and transverse, with each degenerate set given once. Stability away from Γ wasn't calculated.", "The remaining notes are on the crystal's structure and ground state.", "The gap in r²SCAN is typically 20 to 30% too narrow, by our tests."], "caution": "Some of these results are doubtful; see the notes after them.", "values": {"static_permittivity": 9.6, "electronic_permittivity": 4.01, "ionic_permittivity": 5.58, "refractive_index": 2.0, "principal_refractive_indices": [1.75, 2.118, 2.118], "birefringence": 0.368, "reflectance_below_the_gap": 0.112, "electronic_polarisability_Å3_per_formula_unit": 8.56, "static_permittivity_tensor": [[11.1, 0, 0], [0, 11.1, 0], [0, 0, 6.49]], "electronic_permittivity_tensor": [[4.49, 0, 0], [0, 4.49, 0], [0, 0, 3.06]], "born_charges_e": [{"site": "Na", "mean": 1.18, "tensor": [[1.07, 0.04, 0], [-0.04, 1.07, 0], [0, 0, 1.41]]}, {"site": "Bi", "mean": 4.28, "tensor": [[5.23, 0.03, 0], [-0.03, 5.23, 0], [0, 0, 2.38]]}, {"site": "O", "mean": -1.82, "tensor": [[-2.4, -0.64, -0.05], [-0.59, -1.8, -0.07], [0.13, -0.18, -1.26]]}], "infrared_active_frequencies_cm-1": [165, 181, 248, 261, 428, 479, 492, 567], "permittivity_that_each_adds": [0.06, 0.84, 0.0, 2.78, 1.32, 0.29, 0.28, 0.01], "other_optical_frequencies_cm-1": [99, 182, 189, 191, 221, 263, 408, 501, 560, 563], "highest_polar_longitudinal_frequency_cm-1": 581}, "structure": {"cell": {"a": 5.586, "c": 15.893}, "sites": [["Na", "6c", 0, 0, 0.1388], ["Bi", "6c", 0, 0, 0.3433], ["O", "18f", 0.0169, 0.3869, 0.9254]], "relaxed_in": "r²SCAN", "starting_structure": "a measured one from the Crystallography Open Database"}, "ground_state": {"method": "r²SCAN", "program": "dft", "energy_above_hull_meV_per_atom": 0, "magnetic_order": "none"}, "notes_on_the_results": {"notes": ["The k-mesh may be coarse for the vibrations. It wasn't refined further, since a small error in their forces would change the static permittivity by under 4%.", "Of the 5.58 that the ions add to the mean permittivity, 2.78 comes from the vibration at 261 cm⁻¹ (kinetic energy 90% O), 1.32 from that at 428 cm⁻¹ (94% O) and 0.84 from that at 181 cm⁻¹ (68% Na and 30% O). The polar vibrations' mean frequency, weighted by what each adds and taken over inverse squares, is 269 cm⁻¹.", "The lowest optical vibration's kinetic energy is 94% Bi, and the highest one's 99% O.", "The structure's symmetry forbids piezoelectricity."]}, "run_times": {"this_property": ["r²SCAN DFPT Γ-point phonons, permittivity and Born charges with their ground state (10 atoms, 100 k-points, further k-points of its own for the field's response): 55 s on 4 vCPUs (AMD EPYC 9R45)."]}}